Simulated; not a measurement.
{"formula": "Eu5O4(SeO3)2Br3", "space_group": "C2/m", "property": "refractive index and optical absorption", "method": {"name": "r²SCAN by independent particles, moved to HSE06's gap, without excitons, local fields, phonons or spin–orbit coupling", "program": "dft", "known_error": "Our tests don't cover a spectrum that fails its checks."}, "notes": ["Optical spectrum by independent particles, in the DFT code with r²SCAN, without excitons, local fields, phonons or spin–orbit coupling. Every transition is moved up by 2.14 eV, which makes the least direct gap 2.23 eV, as in HSE06. That is also its band gap.", "The remaining notes are on the crystal's structure and ground state.", "r²SCAN puts Eu's filled 4f levels too high, which narrows the gap of a compound of divalent Eu or closes it, and its volume can be 5% too small. It also binds trivalent Eu too weakly, by about 0.6 eV for each Eu atom beyond its usual error, in our test against measurement.", "Beside the open 4f shell of trivalent Ce, Eu or Yb, the gap in r²SCAN usually opens at the 4f levels, and was 4 to 8 times too narrow in our tests on five oxides.", "r²SCAN can choose the wrong magnetic order, or give one to a crystal that really has none."], "caution": "Some of these results are doubtful; see the notes after them.", "values": {"refractive_index_at_589_nm": null, "onset_of_direct_absorption_at_1_per_μm_eV": null}, "structure": {"cell": {"a": 12.617, "b": 5.471, "c": 10.183, "beta": 87.46}, "sites": [["Eu", "2a", 0, 0, 0], ["Eu", "4i", 0.2943, 0, 0.8949], ["Eu", "4i", 0.3889, 0, 0.2342], ["Se", "4i", 0.0805, 0, 0.3015], ["Br", "2d", 0, 0.5, 0.5], ["Br", "4i", 0.182, 0, 0.6336], ["O", "4i", 0.2086, 0, 0.2516], ["O", "8j", 0.0433, 0.2381, 0.2003], ["O", "8j", 0.1471, 0.2524, 0.9423]], "relaxed_in": "r²SCAN", "starting_structure": "a guess, made by putting other elements into another crystal's structure, and relaxing or resizing it with learned potentials"}, "ground_state": {"method": "r²SCAN", "program": "dft", "energy_above_hull_meV_per_atom": 0, "magnetic_order": "ferromagnetic", "kind_of_order_is_decided_in_this_method": false}, "notes_on_the_results": {"notes": ["The unshifted direct gap is under 0.15 eV. The dipoles grow as one over that gap, and a shift doesn't shrink them, so the absorption near the edge can be far too high. So none of the figures in these notes is given as a value.", "The transition across r²SCAN's least direct gap, at Γ, is forbidden or nearly so: its Kane energy 2|p|²/m is under 0.01 eV. No transition at that point up to 3.0 eV higher has a mean Kane energy of 1 eV. But absorption is strong just above that gap, from transitions at other k-points, so this one doesn't describe the edge, which is given no Kane energy.", "Averaged over polarisations, absorption reaches 1 per μm (10⁴ cm⁻¹) at 2.23 eV, which is at the band gap of 2.23 eV, and 10 per μm at 2.25 eV. At 589 nm (2.10 eV) there is none.", "The polarisations' onsets lie close together: their spread, from where one reaches 1 per μm to where all do, is 0.06 eV.", "Up to 9 eV, the mean ε₂, smoothed by 0.1 eV, has a peak of 6.1 at 2.4 eV.", "With the ions held, the mean permittivity is 4.69 in the static limit, for a long-wave index of 2.17 and a birefringence of 0.253. At 589 nm the mean refractive index is 2.73 (2.20 at 44° from a, 2.95 along b and 2.98 at 42° from c), with a birefringence of 0.780. The mean index doesn't rise from 656 nm to 486, where it is 2.47 and 2.12, so it has no Abbe number.", "Sunlight (AM1.5G) offers 10.1 mA/cm² above the band gap of 2.23 eV, of which a film 500 nm thick on a mirror, with no reflection at its front, absorbs 10.1. With only the radiative loss of a perfect absorber with that gap, the film's efficiency would be 18.0%.", "The shift exceeds the gap that it corrects, so the strength of the absorption near the edge is uncertain. In a magnet one shift for all transitions is crude, and those within an ion's own shell, which colour many such crystals, are missing. Local fields, which are strong in a molecule or a molecular ion, would lower the index most along its bonds, and can halve the birefringence. r²SCAN misplaces the f levels of Eu, so the transitions from or to them are unreliable.", "The remaining notes are on the crystal's structure and ground state.", "Its Eu has a moment of about 6 μB, which marks it as trivalent, or nearly so. The real trivalent ion has no moment in its ground state, since its orbital moment, which is left out here, cancels its spin. r²SCAN also puts its one empty majority-spin 4f level at or just above the Fermi level, which closes any real gap or makes it far too narrow.", "The magnetic order is undecided, since the lowest states are too close to rank with confidence."]}, "run_times": {"this_property": ["HSE06 single point with band energies (20 atoms, 24 k-points, bands at 4 k-points, spin-polarised): 2.7 min on 16 vCPUs (Intel Xeon).", "r²SCAN single point with independent-particle optics (20 atoms, 324 k-points, 245 bands, k·p interpolation between the k-points, spin-polarised): 5.9 min on 16 vCPUs (Intel Xeon).", "r²SCAN single point with independent-particle optics (20 atoms, 324 k-points, 1 k-point for the optics, 84 empty bands, spin-polarised): 8.6 min on 16 vCPUs (Intel Xeon).", "Together these used 4.6 vCPU-hours."]}}